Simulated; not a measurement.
{"formula": "MgNb2C", "space_group": "P6_3/mmc", "property": "electric field gradients and quadrupole couplings", "method": {"name": "r²SCAN", "program": "dft", "known_error": "In our tests on 74 crystals, 83 quadrupole couplings of various elements lay typically 10% from the measured ones, and within 25% four times in five, though small ones can be far off."}, "notes": ["The gradients are for atoms at rest. Vzz is the tensor's principal value of largest size. A coupling is the size of eQVzz/h, for the isotope's tabulated quadrupole moment Q (Stone, IAEA, INDC(NDS)-0833, 2021)."], "caution": "Some of these results are doubtful; see the notes after them.", "values": {"sites": {"Mg": {"Vzz_1e21_V_per_m2": -1.63, "asymmetry": 0.0, "isotope": "25Mg", "quadrupole_coupling_size_MHz": 7.85, "highest_NQR_line_MHz": 2.36}, "Nb": {"Vzz_1e21_V_per_m2": 5.96, "asymmetry": 0.0, "Vzz_axis": "along c", "isotope": "93Nb", "quadrupole_coupling_size_MHz": 46.1, "highest_NQR_line_MHz": 7.68}, "C": {"Vzz_1e21_V_per_m2": 0.15, "asymmetry": 0.0}}}, "structure": {"cell": {"a": 3.146, "c": 14.947}, "sites": [["Mg", "2c", "1/3", "2/3", 0.25], ["Nb", "4f", "1/3", "2/3", 0.5806], ["C", "2a", 0, 0, 0]], "relaxed_in": "r²SCAN", "starting_structure": "a calculated one from the Alexandria database"}, "ground_state": {"method": "r²SCAN", "program": "dft", "energy_above_hull_meV_per_atom": 98, "magnetic_order": "none"}, "notes_on_the_results": {"notes": ["By Löwdin's projections, Nb's d orbitals hold 4.26 electrons, and dxy + dx²−y² − (dxz + dyz)/2 − dz² is −0.08, with z along the axis of Vzz. These counts move charge from anions to cations, so they compare only between sites with like neighbours, and to about 0.03 electron. A positive imbalance makes Vzz more positive, but uneven p orbitals, which aren't counted, often outweigh it.", "At Mg and C, a coarser mesh of k-points may change the gradient by up to a quarter, or by 0.04 × 10²¹ V/m² where it is small."]}, "run_times": {"this_property": ["r²SCAN single point with electric field gradients (8 atoms, 4,056 k-points): 11 s on 16 vCPUs (Intel Xeon).", "r²SCAN single point with electric field gradients (8 atoms, 2,000 k-points): 11 s on 4 vCPUs (AMD EPYC).", "r²SCAN single point (8 atoms, 1,024 k-points): 11 s on 4 vCPUs (AMD EPYC).", "Together these used 4.4 vCPU-minutes."]}}